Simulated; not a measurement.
{"formula": "HfIr4Sn6", "space_group": "I-42m", "property": "Mössbauer parameters", "of": {"nucleus": "193Ir"}, "method": {"name": "r²SCAN", "program": "dft", "known_error": "These runs use's own PAW data, which differ from the ground state's."}, "notes": ["Spin–orbit coupling is left out, which can move the gradients at and beside Hf, Ir and Sn. In our tests it moved some heavy elements' by next to nothing, and Bi's in Bi₂Se₃ by over half."], "values": {"sites": {"Ir": {"isomer_shift_mm_per_s": -0.64, "quadrupole_splitting_mm_per_s": -0.85, "Vzz_1e21_V_per_m2": -5.46, "asymmetry": 0.19, "Vzz_axis": "at 85° to its shortest bond (to Sn)"}}}, "structure": {"cell": {"a": 6.924, "c": 9.655}, "sites": [["Hf", "2a", 0, 0, 0], ["Ir", "8i", 0.197, 0.197, 0.4294], ["Sn", "4c", 0, 0.5, 0], ["Sn", "8i", 0.1508, 0.1508, 0.7102]], "relaxed_in": "r²SCAN", "starting_structure": "a guess, made by putting other elements into a known structure and scaling its cell"}, "ground_state": {"method": "r²SCAN", "program": "dft", "energy_above_hull_meV_per_atom": 191, "magnetic_order": "none"}, "notes_on_the_results": {"notes": ["The parameters are for atoms at rest. Velocities are for the γ ray of 73 keV. The splitting has the sign of eQVzz, for the ground level's tabulated quadrupole moment Q of +751 mb (Stone, IAEA, INDC(NDS)-0833, 2021).", "By Löwdin's projections in the DFT code, Ir's d orbitals hold 8.23 electrons, and dxy + dx²−y² − (dxz + dyz)/2 − dz² is −0.12, with z along the axis of Vzz. These counts move charge from anions to cations, so they compare only between sites with like neighbours, and to about 0.03 electron. A positive imbalance makes Vzz more positive, but uneven p orbitals, which aren't counted, often outweigh it.", "The isomer shift is against Ir metal, from the density at the nucleus by a straight line that is fitted to the measured shifts of 7 sites. So few sites make the known error itself unsure, and five of them are complex ions, which we calculated in salts of our own choice."]}, "run_times": {"this_property": ["r²SCAN single point with electric field gradients (11 atoms, 10×10×10 k-mesh): 1.8 min on 4 vCPUs (Intel Xeon).", "r²SCAN single point with electric field gradients on a coarser k-mesh as a check (11 atoms, 7×7×7 k-mesh): 85 s on 4 vCPUs (Intel Xeon).", "r²SCAN single point (11 atoms, 7×7×7 k-mesh): 38 s on 4 vCPUs (AMD EPYC).", "Together these used 15 vCPU-minutes."]}}